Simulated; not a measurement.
{"formula": "Sc2RhAl", "space_group": "F-43m", "property": "effective masses", "method": {"name": "r²SCAN without spin–orbit coupling or phonons, as the bare bands' conductivity masses, averaged over each edge's carriers at 300 K", "program": "The DFT code and BoltzTraP2 26.3.1", "known_error": "We have no test on the edges of a gap that may lie between d levels, whose masses depend strongly on the functional."}, "notes": ["The distance to the next band is the least at one k-point, among the states within 0.1 eV of the edge.", "Spin–orbit coupling splits a degenerate valence top, and in our tests on nine cubic crystals made the holes' density-of-states mass 1.8 times lighter.", "Coordinates of k are in the reciprocal axes of the conventional cell.", "The remaining notes are on the crystal's structure and ground state.", "In an intermetallic compound, boride, carbide or silicide of a transition metal, the gap in r²SCAN can be too wide as well as too narrow."], "caution": "The crystal's structure or ground state is in some doubt; see the notes after the results.", "values": {"electron_mass_mₑ": 1.6, "electron_density_of_states_mass_mₑ": 8.9, "effective_density_of_conduction_states_at_300_K_per_cm3": 6.7e+20, "conduction_bottom_at": "near k = (0.49, 0.49, 0)", "distance_to_the_next_conduction_band_eV": 0.11, "hole_mass_mₑ": 0.85, "hole_density_of_states_mass_mₑ": 3.4, "effective_density_of_valence_states_at_300_K_per_cm3": 1.5e+20, "valence_top_at": "Γ", "distance_to_the_next_valence_band_eV": 0.0}, "structure": {"cell": {"a": 6.485}, "sites": [["Sc", "4a", 0, 0, 0], ["Sc", "4c", 0.25, 0.25, 0.25], ["Rh", "4b", 0.5, 0.5, 0.5], ["Al", "4d", 0.75, 0.75, 0.75]], "relaxed_in": "r²SCAN", "starting_structure": "a calculated one from the Open Quantum Materials Database"}, "ground_state": {"method": "r²SCAN", "program": "dft", "energy_above_hull_meV_per_atom": 89, "magnetic_order": "none"}, "notes_on_the_results": {"notes": ["Three bands meet at the valence top, to within 5 meV.", "The remaining notes are on the crystal's structure and ground state.", "Another structure of this formula, one from Alexandria in space group P4/mmm, lies 60 meV per atom below the crystal."]}, "run_times": {"this_property": ["r²SCAN single point with band energies, 6 runs (4 atoms, 7×7×7 k-mesh): from 7 s (bands at 35 k-points) to 18 s (bands at 320 k-points) on 4 vCPUs (Intel Xeon), summing to 76 s.", "BoltzTraP2, band interpolation and Boltzmann transport (4 atoms, 6 bands, 585 irreducible k-points): 48 s on 4 vCPUs (AMD EPYC).", "Together these used 8.3 vCPU-minutes."]}}